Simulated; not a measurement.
{"series": "Exchange of hydroxide, oxide or water for C₄H₆O₅, to give M(IV) with 1 × L-malate, at a net charge of +2", "what_changes": "the element M", "about": "These values are gathered from the members' own records, and the series may have further members that aren't given here. A pair of members is compared in the methods that have both. The methods disagree on it if two put it in opposite orders, each by more than any stated margin, and it's otherwise too close to tell if one is within that margin. Signs are counted likewise. A percentage is null where the mean size is within the margin. Agreement between methods doesn't show that they're right.", "quantities": [{"quantity": "log₁₀ K of exchange, with 12 outer waters", "methods_and_checks": ["Single points in def2-TZVPD and SMD water, with any CCSD(T) in a local approximation (DLPNO) and near its basis limit, on B3LYP-D4's structures and vibrations of the lowest forms that a learned potential proposed, at 25 °C. Any CCSD(T) has ωB97M-V's outer waters. All methods share their arrangements, which scatter by about 6 kJ/mol a solute, so small differences between members may be chance. We found too few measured constants of this sort to check it. As a rough guide, this is the check of our binding constants. Against 553 binding constants that were measured, or follow from measured constants, ωB97M-V's values with 12 outer waters were 2.5 powers of ten off on average (50% of their mean size), with a mean error of +1.8."], "members": [{"member": "Ti", "note": "[TiO(H₂O)₅]²⁺ + C₄H₆O₅ ⇌ [TiO(C₄H₆O₅)(H₂O)₄]²⁺ + H₂O.", "ωB97M-V": -0.4, "PBE0-D3(BJ)": -0.1, "r²SCAN-D4": -0.6}, {"member": "Zr", "note": "[Zr(OH)₂(H₂O)₆]²⁺ + C₄H₆O₅ ⇌ [Zr(C₄H₄O₅)(H₂O)₅]²⁺ + 3 H₂O.", "ωB97M-V": 5.9, "PBE0-D3(BJ)": 11.3, "r²SCAN-D4": 7.0}, {"member": "Hf", "note": "[Hf(OH)₂(H₂O)₆]²⁺ + C₄H₆O₅ ⇌ [Hf(C₄H₄O₅)(H₂O)₅]²⁺ + 3 H₂O.", "ωB97M-V": 5.6, "PBE0-D3(BJ)": 7.7, "r²SCAN-D4": 4.9}], "agreement": {"margin": 0.5, "all methods": {"on_each_member's_sign": {"agree": 2, "disagree": 0, "too_close_to_tell": 1}, "on_each_pair's_order": {"agree": 2, "disagree": 0, "too_close_to_tell": 1}}, "PBE0-D3(BJ) against ωB97M-V": {"on_each_member's_sign": {"agree": 2, "disagree": 0, "too_close_to_tell": 1}, "on_each_pair's_order": {"agree": 2, "disagree": 0, "too_close_to_tell": 1}, "mean_difference": 2.6, "mean_absolute_difference_as_percent_of_the_mean_size": 65.5, "mean_absolute_difference_in_changes_between_members_as_percent_of_their_mean_size": 81.0}, "r²SCAN-D4 against ωB97M-V": {"on_each_member's_sign": {"agree": 2, "disagree": 0, "too_close_to_tell": 1}, "on_each_pair's_order": {"agree": 2, "disagree": 0, "too_close_to_tell": 1}, "mean_difference": 0.0667, "mean_absolute_difference_as_percent_of_the_mean_size": 16.8, "mean_absolute_difference_in_changes_between_members_as_percent_of_their_mean_size": 28.6}}}, {"quantity": "log₁₀ K of exchange, with no outer waters", "methods_and_checks": ["Single points in def2-TZVPD and SMD water, with any CCSD(T) in a local approximation (DLPNO) and near its basis limit, on B3LYP-D4's structures and vibrations of the lowest forms that a learned potential proposed, at 25 °C. Each species' form was chosen by ωB97M-V, allowing for outer waters, and so needn't be its lowest without them, or in another method. We found too few measured constants of this sort to check it. As a rough guide, this is the check of our binding constants. Against 553 binding constants that were measured, or follow from measured constants, ωB97M-V's values with no outer waters were 9.3 powers of ten off on average (185% of their mean size), with a mean error of +9.3."], "members": [{"member": "Ti", "note": "[TiO(H₂O)₅]²⁺ + C₄H₆O₅ ⇌ [TiO(C₄H₆O₅)(H₂O)₄]²⁺ + H₂O.", "ωB97M-V": -2.3, "PBE0-D3(BJ)": -1.2, "r²SCAN-D4": -1.6, "LC-ωPBE-D3(BJ)": -1.9}, {"member": "Zr", "note": "[Zr(OH)₂(H₂O)₆]²⁺ + C₄H₆O₅ ⇌ [Zr(C₄H₄O₅)(H₂O)₅]²⁺ + 3 H₂O.", "ωB97M-V": 7.4, "PBE0-D3(BJ)": 9.6, "r²SCAN-D4": 7.4, "LC-ωPBE-D3(BJ)": 9.7}, {"member": "Hf", "note": "[Hf(OH)₂(H₂O)₆]²⁺ + C₄H₆O₅ ⇌ [Hf(C₄H₄O₅)(H₂O)₅]²⁺ + 3 H₂O.", "ωB97M-V": 8.0, "PBE0-D3(BJ)": 8.6, "r²SCAN-D4": 7.3, "LC-ωPBE-D3(BJ)": 9.6}], "agreement": {"margin": 0.5, "all methods": {"on_each_member's_sign": {"agree": 3, "disagree": 0}, "on_each_pair's_order": {"agree": 2, "disagree": 1}}, "PBE0-D3(BJ) against ωB97M-V": {"on_each_member's_sign": {"agree": 3, "disagree": 0}, "on_each_pair's_order": {"agree": 2, "disagree": 1}, "mean_difference": 1.3, "mean_absolute_difference_as_percent_of_the_mean_size": 22.0, "mean_absolute_difference_in_changes_between_members_as_percent_of_their_mean_size": 15.5}, "r²SCAN-D4 against ωB97M-V": {"on_each_member's_sign": {"agree": 3, "disagree": 0}, "on_each_pair's_order": {"agree": 2, "disagree": 0, "too_close_to_tell": 1}, "mean_difference": 0.0, "mean_absolute_difference_as_percent_of_the_mean_size": 7.9, "mean_absolute_difference_in_changes_between_members_as_percent_of_their_mean_size": 13.6}, "LC-ωPBE-D3(BJ) against ωB97M-V": {"on_each_member's_sign": {"agree": 3, "disagree": 0}, "on_each_pair's_order": {"agree": 2, "disagree": 0, "too_close_to_tell": 1}, "mean_difference": 1.43, "mean_absolute_difference_as_percent_of_the_mean_size": 24.3, "mean_absolute_difference_in_changes_between_members_as_percent_of_their_mean_size": 18.4}}}, {"quantity": "the product's shortest bond from the centre to that ligand, in Å", "methods_and_checks": ["B3LYP-D4 in C-PCM water, with no outer waters. Each species' form was chosen by ωB97M-V, allowing for outer waters, and so needn't be its lowest without them, or in another method."], "members": [{"member": "Ti", "note": "In [TiO(C₄H₆O₅)(H₂O)₄]²⁺.", "B3LYP-D4": 2.439}, {"member": "Zr", "note": "In [Zr(C₄H₄O₅)(H₂O)₅]²⁺.", "B3LYP-D4": 1.981}, {"member": "Hf", "note": "In [Hf(C₄H₄O₅)(H₂O)₅]²⁺.", "B3LYP-D4": 2.012}]}]}